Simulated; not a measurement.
{"formula": "CsCa(CO3)F", "space_group": "P-62m", "property": "Raman spectrum", "method": {"name": "harmonic modes at Γ, from force constants, Born charges and Raman tensors by perturbation theory in r²SCAN, with Placzek's formula for a powder's areas at 532 nm and 300 K, off resonance", "program": "The DFT code, with our own scripts for the modes, their symmetries and their areas", "known_error": "In our tests on 40 insulators, half of 110 measured Raman lines were met within 1.4%, and nine in ten within 7%; the line of largest area was the one that is measured strongest in 8 of 10 crystals (whose spectra we took from memory), and no efficiency was set against a measured one."}, "notes": ["Strongest means of largest area. Widths aren't calculated, and a narrow line may stand taller.", "Only a few kinds of bond are examined in naming a mode's motion, so it may also stretch others.", "Stability away from Γ wasn't calculated.", "The remaining notes are on the crystal's structure and ground state.", "The gap in r²SCAN is typically 20 to 30% too narrow, by our tests."], "caution": "Some of these results are doubtful; see the notes after them.", "values": {"lines_allowed_by_symmetry": 26, "strongest_line_cm-1": 155, "strongest_line_percent_of_area": 30, "strongest_line_efficiency_1e-9_per_cm_per_sr": 27, "total_efficiency_1e-9_per_cm_per_sr": 90, "lines": [{"frequency_cm-1": 75, "symmetry": "E″", "area_percent_of_strongest": 2, "kinetic_energy_and_motion": "Cs 96%"}, {"frequency_cm-1": 76, "symmetry": "A1′", "area_percent_of_strongest": 5, "kinetic_energy_and_motion": "Cs 95%"}, {"frequency_cm-1": 78, "symmetry": "E′", "area_percent_of_strongest": 2, "kinetic_energy_and_motion": "Cs 99%"}, {"frequency_cm-1": 98, "symmetry": "E′", "area_percent_of_strongest": 4, "kinetic_energy_and_motion": "Cs 42%, Ca 19%, O 17%"}, {"frequency_cm-1": 102, "symmetry": "E″", "area_percent_of_strongest": 1, "kinetic_energy_and_motion": "Ca 52%, O 24%, F 23%"}, {"frequency_cm-1": 128, "symmetry": "E′", "area_percent_of_strongest": "<1", "kinetic_energy_and_motion": "F 56%, Ca 19%, O 16%"}, {"frequency_cm-1": 137, "symmetry": "A1′", "area_percent_of_strongest": "<1", "kinetic_energy_and_motion": "F 79%"}, {"frequency_cm-1": 155, "symmetry": "E″", "area_percent_of_strongest": 100, "kinetic_energy_and_motion": "O 96%; turns CO₃ groups"}, {"frequency_cm-1": 156, "symmetry": "E′", "area_percent_of_strongest": 9, "kinetic_energy_and_motion": "F 77%"}, {"frequency_cm-1": 179, "symmetry": "E″", "area_percent_of_strongest": 81, "kinetic_energy_and_motion": "O 98%; turns CO₃ groups"}, {"frequency_cm-1": 192, "symmetry": "E″", "area_percent_of_strongest": 2, "kinetic_energy_and_motion": "O 78%, Ca 17%; turns CO₃ groups"}, {"frequency_cm-1": 200, "symmetry": "E′", "area_percent_of_strongest": 1, "kinetic_energy_and_motion": "F 38%, O 36%, Ca 15%"}, {"frequency_cm-1": 215, "symmetry": "E′", "area_percent_of_strongest": 5, "kinetic_energy_and_motion": "O 74%, C 19%; shifts CO₃ groups"}, {"frequency_cm-1": 215, "symmetry": "A1′", "area_percent_of_strongest": "<1", "kinetic_energy_and_motion": "O 64%, F 18%, Ca 17%; turns CO₃ groups"}, {"frequency_cm-1": 235, "symmetry": "E′", "area_percent_of_strongest": 1, "kinetic_energy_and_motion": "Ca 53%, O 39%"}, {"frequency_cm-1": 251, "symmetry": "E′", "area_percent_of_strongest": 10, "kinetic_energy_and_motion": "Ca 66%, O 28%"}, {"frequency_cm-1": 258, "symmetry": "A1′", "area_percent_of_strongest": 1, "kinetic_energy_and_motion": "Ca 69%, O 27%"}, {"frequency_cm-1": 334, "symmetry": "E″", "area_percent_of_strongest": "<1", "kinetic_energy_and_motion": "F 71%, Ca 28%"}, {"frequency_cm-1": 692, "symmetry": "E′", "area_percent_of_strongest": 9, "kinetic_energy_and_motion": "O 90%; bends CO₃ groups"}, {"frequency_cm-1": 709, "symmetry": "E′", "area_percent_of_strongest": 9, "kinetic_energy_and_motion": "O 93%; bends CO₃ groups"}, {"frequency_cm-1": 718, "symmetry": "E′", "area_percent_of_strongest": 2, "kinetic_energy_and_motion": "O 94%; bends CO₃ groups"}, {"frequency_cm-1": 1073, "symmetry": "A1′", "area_percent_of_strongest": 59, "kinetic_energy_and_motion": "O 100%; stretches C–O symmetrically"}, {"frequency_cm-1": 1118, "symmetry": "A1′", "area_percent_of_strongest": 24, "kinetic_energy_and_motion": "O 100%; stretches C–O symmetrically"}, {"frequency_cm-1": 1434, "symmetry": "E′", "area_percent_of_strongest": 4, "kinetic_energy_and_motion": "C 73%, O 27%; stretches C–O antisymmetrically"}, {"frequency_cm-1": 1473, "symmetry": "E′", "area_percent_of_strongest": 4, "kinetic_energy_and_motion": "C 73%, O 27%; stretches C–O antisymmetrically"}, {"frequency_cm-1": 1496, "symmetry": "E′", "area_percent_of_strongest": 1, "kinetic_energy_and_motion": "C 72%, O 27%; stretches C–O antisymmetrically"}], "optical_modes_by_where_symmetry_allows_them": {"Raman": "6A1′ + 6E″", "infrared": "6A2″", "Raman and infrared": "14E′", "neither Raman nor infrared": "2A1″ + 6A2′"}, "mean_electronic_permittivity": 2.5}, "structure": {"cell": {"a": 9.282, "c": 4.549}, "sites": [["Cs", "3f", 0.279, 0, 0], ["Ca", "3g", 0.6135, 0, 0.5], ["C", "1b", 0, 0, 0.5], ["C", "2d", "1/3", "2/3", 0.5], ["O", "3g", 0.8614, 0, 0.5], ["O", "6k", 0.2068, 0.5183, 0.5], ["F", "3f", 0.6158, 0, 0]], "relaxed_in": "r²SCAN", "starting_structure": "a measured one from the Crystallography Open Database"}, "ground_state": {"method": "r²SCAN", "program": "dft", "energy_above_hull_meV_per_atom": 0, "magnetic_order": "none"}, "notes_on_the_results": {"notes": ["The line at 179 cm⁻¹ is 81% as strong as the strongest, so a small error could make them change places.", "For the three strongest lines, the sites with at least 15% of the kinetic energy are: O1 (79%) and O2 (18%) in the E″ line at 155 cm⁻¹; O2 (96%) in the E″ line at 179 cm⁻¹; O2 (100%) in the A1′ line at 1073 cm⁻¹. An element's sites are numbered in the structure's order.", "Polar modes are given at their transverse frequencies, with only the Raman area that is scattered within about 15 cm⁻¹ of those. Their longitudinal and oblique waves scatter at other frequencies, up to 1531 cm⁻¹, and are left out of the lines, the total and the shares."]}, "run_times": {"this_property": ["r²SCAN DFPT Γ-point phonons, permittivity and Born charges with their ground state (21 atoms, 45 k-points, further k-points of its own for the field's response): 42 s on 16 vCPUs (AMD EPYC).", "r²SCAN DFPT Raman tensors and χ⁽²⁾ with their ground state (21 atoms, 16 k-points, 45-point k-mesh for the density and further k-points of its own for the field's response): 35 s on 16 vCPUs (AMD EPYC).", "Together these used 21 vCPU-minutes."]}}